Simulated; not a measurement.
{"formula": "LuCrOS2", "space_group": "C2/m", "property": "refractive index and optical absorption", "method": {"name": "r²SCAN by independent particles, moved to HSE06's gap, without excitons, local fields, phonons or spin–orbit coupling", "program": "dft", "known_error": "We have no test on magnets, and in our tests on 54 other crystals with direct gaps over 1.2 eV, it missed the refractive index measured below the gap by 3% on average."}, "notes": ["In a magnet one shift for all transitions is crude, and those within an ion's own shell, which colour many such crystals, are missing.", "r²SCAN puts lutetium's filled 4f level too high, so it may form the valence top here or mix into it, where a real crystal's doesn't.", "The onsets share the error of HSE06's gap. In our tests on 44 magnetic insulators of 3d metals, HSE06 missed the measured gap, mostly an edge of absorption, by 0.7 eV on average, and was usually too wide.", "The remaining notes are on the crystal's structure and ground state.", "r²SCAN can choose the wrong magnetic order, or give one to a crystal that really has none."], "caution": "Some of these results are doubtful; see the notes after them.", "structure": {"cell": {"a": 11.324, "b": 3.524, "c": 7.69, "beta": 91.54}, "sites": [["Lu", "4i", 0.2382, 0, 0.2989], ["Cr", "2a", 0, 0, 0], ["Cr", "2d", 0, 0.5, 0.5], ["O", "4i", 0.3317, 0, 0.5649], ["S", "4i", 0.0544, 0, 0.7019], ["S", "4i", 0.3581, 0, 0.9638]], "relaxed_in": "r²SCAN", "starting_structure": "a guess, made by putting other elements into another crystal's structure, and relaxing or resizing it with learned potentials"}, "values": {"refractive_index_at_long_wavelengths": 2.81, "electronic_permittivity": 7.89, "refractive_index_at_589_nm": 3.18, "refractive_index_at_589_nm_by_polarisation": {"at 41° from a": 2.94, "at 42° from c": 3.16, "along b": 3.43}, "birefringence_at_long_wavelengths": 0.29, "birefringence_at_589_nm": 0.499, "abbe_number": null, "onset_of_direct_absorption_at_1_per_μm_eV": 2.25, "onset_above_band_gap_eV": 0.83, "onset_of_direct_absorption_at_10_per_μm_eV": 2.59, "direct_absorption_at_589_nm_per_μm": 0.066, "efficiency_of_an_ideal_solar_cell_0.5_μm_thick_by_direct_absorption_percent": 10.5}, "ground_state": {"method": "r²SCAN", "program": "dft", "energy_above_hull_meV_per_atom": 53, "magnetic_order": "ferromagnetic"}, "notes_on_the_results": {"notes": ["Every transition is moved up by 0.81 eV, which makes the least direct gap 1.99 eV, as in HSE06. The band gap in HSE06 is 1.42 eV, and without phonons nothing is absorbed between the two.", "The transition across r²SCAN's least direct gap, at Γ, is weak: its Kane energy 2|p|²/m is 0.04 eV, as a mean over polarisations. The first transition at that point whose mean Kane energy is 1 eV or more lies 0.40 eV higher.", "The polarisations' onsets lie close together: their spread, from where one reaches 1 per μm to where all do, is 0.07 eV.", "Up to 9 eV, the mean ε₂, smoothed by 0.1 eV, has peaks of 5.8 at 3.1 eV, 7.5 at 4.6 eV, 7.9 at 5.7 eV and 7.2 at 7.7 eV.", "Light of 589 nm lies above the direct gap, so the index there is the real part of a complex one, which we haven't tested and which can change fast with the wavelength. The mean index rises by 0.4271 from 656 to 486 nm, for an Abbe number of 5.1, which doesn't count, since the crystal absorbs at or near those wavelengths.", "Sunlight (AM1.5G) offers 31.9 mA/cm² above the band gap of 1.42 eV, of which a film 500 nm thick on a mirror, with no reflection at its front, absorbs 10.4 by direct transitions. With only the radiative loss of a perfect absorber with that gap, a film's efficiency would be 10.5%. With so indirect a gap a real film also absorbs with a phonon's help, as silicon does, and could be far more efficient.", "The remaining notes are on the crystal's structure and ground state.", "Without a U, the gap in r²SCAN of a compound with moments on an open d shell can be several times too narrow."]}, "run_times": {"this_property": ["HSE06 single point with band energies (10 atoms, 48 k-points, bands at 3 k-points, spin-polarised): 50 s on 16 vCPUs (Intel Xeon).", "r²SCAN single point with independent-particle optics (10 atoms, 384 k-points, 113 bands, k·p interpolation between the k-points, spin-polarised): 93 s on 16 vCPUs (Intel Xeon).", "r²SCAN single point with independent-particle optics (10 atoms, 384 k-points, 1 k-point for the optics, 34 empty bands, spin-polarised): 66 s on 16 vCPUs (Intel Xeon).", "Together these used 56 vCPU-minutes."]}}